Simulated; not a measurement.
{"formula": "Cd4Te3Se", "space_group": "R3m", "property": "electronic permittivity and Born charges", "method": {"name": "HSE06 perturbation theory, with the ions held, on the structure from r²SCAN+rVV10", "program": "dft", "known_error": "In our tests of HSE06 on 19 crystals without moments, the electronic permittivity was typically 2% from the measured one, and at worst 35% too low."}, "notes": ["Those differ slightly, which adds to the error of any difference between the runs, and can by itself fail a check.", "The structure's stability wasn't tested in HSE06.", "The values leave out spin–orbit coupling.", "The remaining notes are on the crystal's structure and ground state.", "Without spin–orbit coupling, a narrow gap in r²SCAN+rVV10 of a compound of Sb, Te, Hg or Tl can be too wide as well as too narrow.", "With spin–orbit coupling a gap in r²SCAN+rVV10 is usually too narrow, so it needn't be nearer the real one than the gap without."], "caution": "Some of these results are doubtful; see the notes after them.", "values": {"electronic_permittivity": null, "refractive_index": null, "principal_refractive_indices": null, "birefringence": null, "reflectance_below_the_gap": null, "electronic_polarisability_Å3_per_formula_unit": null, "electronic_permittivity_tensor": null, "born_charges_e": null}, "structure": {"cell": {"a": 4.536, "c": 44.43}, "sites": [["Cd", "3a", 0, 0, 0], ["Cd", "3a", 0, 0, 0.2473], ["Cd", "3a", 0, 0, 0.4948], ["Cd", "3a", 0, 0, 0.7424], ["Te", "3a", 0, 0, 0.184], ["Te", "3a", 0, 0, 0.4315], ["Te", "3a", 0, 0, 0.9364], ["Se", "3a", 0, 0, 0.6829]], "relaxed_in": "r²SCAN+rVV10", "starting_structure": "a calculated one from the Alexandria database"}, "ground_state": {"method": "r²SCAN+rVV10", "program": "dft", "energy_above_hull_meV_per_atom": 14, "magnetic_order": "none"}, "notes_on_the_results": {"notes": ["The numbers that follow are only as calculated, and are too unsure to count as results. The response to a field didn't converge with the k-points of our usual mesh, and no finer one was run.", "Electronic permittivity ε∞, with the ions held: 6.71 in the plane of a and b and 6.62 along c, with a mean of 6.68. Well below the gap and above the vibrations, the mean gives a refractive index of 2.585, and the birefringence is 0.016, with the lower index for a field along c.", "Born charges in e, as means over directions, with their range over an element's sites: Cd +2.14 to +2.35, Te −2.14, Se −2.45.", "Where the gap without exact exchange is narrow or closed, as it is here, HSE06's electronic permittivity can be far off.", "The remaining notes are on the crystal's structure and ground state.", "Another structure of this formula, one from the Materials Project in space group Pmm2, lies 6 meV per atom below the crystal."]}, "run_times": {"this_property": ["HSE06 single point (8 atoms, 49 k-points): 19 s on 16 vCPUs (AMD EPYC).", "HSE06 DFPT permittivity and Born charges with their ground state (8 atoms, 49 k-points): 16 min on 32 vCPUs (AMD EPYC).", "r²SCAN DFPT permittivity and Born charges with their ground state (8 atoms, 49 k-points): 13 min on 4 vCPUs (Intel Xeon).", "r²SCAN DFPT permittivity and Born charges with their ground state (8 atoms, 128 k-points, 432-point k-mesh for the density and further k-points of its own for the field's response): 1.9 min on 16 vCPUs (AMD EPYC).", "Together these used 10 vCPU-hours."]}}